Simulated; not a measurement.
{"formula": "ZrTe5", "space_group": "Cm", "property": "surface energy and band edges", "of": {"face": "(2 0 1)", "terminations": ["2 Te, with Te at 1.48 Å beneath it as cut", "Te, with Te at 0.99 Å beneath it as cut"]}, "method": {"name": "r²SCAN+rVV10 on a slab", "program": "dft"}, "notes": ["The cut isn't flat, but goes round some atoms.", "The cut breaks 5.3 Te–Te (2.94 to 3.06 Å) bonds per nm², for the two new faces together.", "The slab's two sides differ, so its energy and stress are their means, and any pair of numbers is in the order of the terminations.", "The slab is bare and stoichiometric. A learned potential (PET-OMat) chose its cut.", "The values leave out spin–orbit coupling.", "The remaining notes are on the crystal's structure and ground state.", "With spin–orbit coupling a gap in r²SCAN+rVV10 is usually too narrow, so it needn't be nearer the real one than the gap without."], "caution": "Some of these results are doubtful; see the notes after them.", "values": {"mean_surface_energy_J_per_m2": null, "ionisation_energy_eV": null, "electron_affinity_eV": null}, "structure": {"cell": {"a": 13.897, "b": 3.998, "c": 8.904, "beta": 127.44}, "sites": [["Zr", "2a", 0, 0, 0], ["Te", "2a", 0.0572, 0, 0.7295], ["Te", "2a", 0.3664, 0, 0.681], ["Te", "2a", 0.5167, 0, 0.2618], ["Te", "2a", 0.6951, 0, 0.191], ["Te", "2a", 0.7523, 0, 0.9094]], "relaxed_in": "r²SCAN+rVV10", "starting_structure": "a calculated one from the Alexandria database", "slab": {"atoms": 42, "thickness_A": 24.1, "surface_cell": {"a": 4.0, "b": 14.38, "gamma": 82.0}}}, "ground_state": {"method": "r²SCAN+rVV10", "program": "dft", "energy_above_hull_meV_per_atom": 41, "magnetic_order": "none"}, "notes_on_the_results": {"notes": ["As cut, the slab has an electric field inside, from a polar cut or from charge that passes between its sides, and it wasn't relaxed. Another termination of this face needn't have one. Such a field tilts a slab's levels, and makes its energy depend on its thickness. So its figures are unreliable, and none is given as a value.", "The remaining notes are on the crystal's structure and ground state.", "The crystal lies 41 meV per atom above another structure of this formula, one from the Materials Project in space group Cmcm.", "In r²SCAN+rVV10, a gap as narrow as this crystal's is often half the real one, or less."], "on_the_method": {"known_error": "None applies, since it gives no value."}}, "run_times": {"this_property": ["The learned potential PET-OMat, first guess at the structure, which DFT may not use (6 atoms): 11 s on 4 vCPUs (AMD EPYC).", "The learned potential PET-OMat, screening and relaxations of candidate slabs, 4 runs (at most 128 atoms): from 52 s (1 face) to 3.2 min (14 faces) on 16 vCPUs, summing to 6.6 min.", "r²SCAN+rVV10 single point, 8 runs: from 19 s (18 atoms, 32 k-points, cell with vacuum) to 2.5 min (42 atoms, 56 k-points, cell with vacuum) on 16 vCPUs (AMD EPYC), summing to 8.8 min.", "r²SCAN+rVV10 single point, 4 runs (6 atoms): from 18 s to 26 s (both of those: 192 k-points) on 4 vCPUs (AMD EPYC), summing to 91 s.", "r²SCAN+rVV10 single point with band energies, 2 runs (6 atoms, bands at 1 k-point): 11 s (81 k-points) and 13 s (108 k-points) on 4 vCPUs (AMD EPYC).", "HSE06 single point with band energies (6 atoms, 81 k-points, bands at 7 k-points): 36 s on 16 vCPUs (AMD EPYC).", "Together these used 4.4 vCPU-hours.", "These runs were for 5 cuts of its faces together."]}}